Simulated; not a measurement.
{"step": "SiCl3I* → SiCl2I* + Cl*", "face": "CsCl-type RuSi(110)", "about": "Part of a network of reactions for the thermal atomic layer deposition of RuSi on itself. The slab was cut from the crystal at rev-vdW-DF2's lattice (a = 2.931 Å), and is 6.3 Å thick, with its lowest 50% of atoms held and Ru and Si outermost. In rev-vdW-DF2 it had the lowest surface energy of 8 endings of 5 low-index faces that aren't polar, each in its smallest cell, at chemical potentials midway between those of the film's equilibria with its two neighbouring solids. In rev-vdW-DF2's tests of this slab with Cl, CO and an adatom, a finer k-mesh than the energies' moved an energy of adsorption by up to 0.03 eV (1.5%), a wider cell (where the site was the same) by 0.02 eV (1.1%), and more held layers by 0.04 eV (2.2%), where the percentages are of those energies' mean size. The film is taken to be this form of the crystal, though it may grow in another, or be amorphous.", "method": "Plane-wave PAW DFT in our DFT code. rev-vdW-DF2 made the structures and vibrations, from starts that learned potentials proposed, and r²SCAN+rVV10, optB88-vdW and RPBE are single points on those structures. optB88-vdW is close kin to rev-vdW-DF2, so their agreement shows little, and RPBE has no dispersion, so it binds large fragments too weakly. A star marks what is adsorbed. Each fragment is alone in its cell on a clean face, where a film that grows is crowded and rough. Energies are electronic, with no zero-point energy unless they say so. The slab is Ru32Si32, with its lowest 32 atoms held, in a cell of 0.97 nm² by 25 Å, with a dipole correction. Its k-mesh is 2×2 shifted for structures and 3×3 for energies, which are extrapolated from a Gaussian smearing of 0.2 eV. Each energy had a search for lower electronic states. rev-vdW-DF2's also tested for a magnet, and the other methods have spin only where it found one. Wavenumbers are with the slab held still, so by the reduced mass the stretch of a bond to one of its atoms is too low, by up to about half where that atom is much the lighter. Reactants and products are each at their lowest found, and apart, from runs that aren't among those timed here. For a metal complex that any cycle doses, a whole silane, H2, O2, O3 and N2O, that is only among the forms in which it lands from the gas. Free molecules and solids were relaxed in rev-vdW-DF2 too, in cells and meshes of their own, and each method has one cutoff for them and the slab. Atoms count as bonded within 1.22 times the sum of their covalent radii plus 0.1 Å, and hollows of different stacking aren't told apart.", "search": "The learned potential PET-MAD began 36 scans and 80 guesses with the bonds half made, and refined the lowest. Another learned potential climbed from 32 copies of the lowest tops. DFT tried 2 of the lowest paths, and a lower one may exist. Moves between sites and conformers are taken to be faster than the step. One calculator jumped between all these structures, which is the likely cause of any warning on its trajectory's energy.", "known_errors": ["Against 15 barriers of small molecules on Ru, Rh, Ir and NiAl, derived from measurements (three are those of functionals that match molecular beams, one of them RPBE), the mean absolute error was 0.41 eV (46% of the mean size) in rev-vdW-DF2, 0.50 (55%) in r²SCAN+rVV10, 0.35 (39%) in optB88-vdW and 0.16 (18%) in RPBE. On average rev-vdW-DF2 put the 7 from the gas 0.56 eV (77%) too low, the 5 splittings on the surface 0.29 eV (31%) too low and the 3 recombinations 0.28 eV (22%) too high. In rev-vdW-DF2, 29 differences between them of over 0.2 eV (0.87 on average) were 58% off, and 86% had the right sign. So rev-vdW-DF2 missed our pass mark (0.2 eV and 25%, with differences under 50% off and 85% right in sign). RPBE met it. Trends between faces are barely tested. No measured case had a halogen, a precursor or a large ligand, or was on Mo or a silicide.", "A random 162 steps were searched again on PET-MAD alone, about three times as hard and from another seed. In rev-vdW-DF2 its top was over 0.1 eV lower (about 14% of a typical barrier) in 24, and that much higher in 11. Only 10 of the lower ones were converged saddles that lead to the products, and those were at most 0.5 eV lower.", "As a test of the program alone, VASP made r²SCAN+rVV10 single points on the same structures for 1099 steps of smaller fragments without spin. Its barriers differed from our DFT code's by a mean 0.004 eV (0.6% of their mean size), and by at most 0.03."], "outcome": "On the lowest proposed path DFT couldn't converge this step's saddle, so the barrier is only an estimate, which may be too high or too low. The top is no stationary point: DFT relaxed it with its reacting coordinates held where PET-MAD's path was highest, and with springs on any other bond within the adsorbate that was about to part. Its distances from the slab were held too, as a first relaxation slid away from that point or was otherwise unsound. ", "reaction_energy_eV": {"rev-vdW-DF2": -1.19, "r²SCAN+rVV10": -1.15, "optB88-vdW": -1.12, "RPBE": -0.85, "range": "0.34 eV, 32% of their mean size (0.07 eV without RPBE)", "signs": "agree"}, "in_rev-vdW-DF2": {"apart": {"SiCl3I*": "I to 1 Ru", "Cl*": "Cl to 2 Ru", "SiCl2I*": "Si to 1 Ru; I to 1 Ru"}, "at_the_top": {"bonds_to_the_slab_Å": {"Cl1–Ru(s)": [2.69], "Cl3–Ru(s)": [2.58], "I5–Ru(s)": [2.63]}, "own_bonds_Å": {"Cl1–Si2": 2.23, "Si2–Cl3": 2.21, "Si2–Cl4": 2.1, "Si2–I5": 2.96}, "bader_charge_e": -0.48, "bader_charges_e": {"Cl1": -0.64, "Si2": 1.69, "Cl3": -0.64, "Cl4": -0.71, "I5": -0.19}, "work_function_eV": {"clean": 5.14, "with_it": 5.37}, "d_band_centre_of_the_bonded_atoms_when_clean_eV": -1.33, "largest_move_of_a_slab_atom_Å": 0.11, "wavenumbers_cm-1": "24i 24 45 52 61 69 90 96 135 143 171 191 316 365 469", "structure_Å": "Cl1 0.00 0.00 2.55; Si2 -1.97 -0.98 2.92; Cl3 -1.53 -3.10 2.51; Cl4 -1.99 -0.97 5.02; I5 -4.87 -0.48 2.54; Ru(s) 0.05 -0.48 -0.10; Ru(s) -1.75 -2.82 -0.05; Ru(s) -5.13 -0.46 -0.08"}}, "notes": ["SiCl3I* is taken as it lands from the gas, with no full bond from its Si to the slab. A form with one may be much lower, and may be the one in which it lands on another face.", "In RPBE the reactant lies above the free molecule at this structure, so that method's rates here mean little."], "run_times": ["a search for a fragment's poses with the learned potential PET-MAD (69 atoms): 252 s on 16 vCPUs (AMD EPYC).", "a search for a step's saddles with the learned potential PET-MAD (69 atoms): 2,913 s on 16 vCPUs (Intel Xeon).", "rev-vdW-DF2 search for a saddle and its ends in our DFT code, with the learned potential PET-MAD choosing the steps (69 atoms): 9,699 s on 16 vCPUs (Intel Xeon).", "rev-vdW-DF2 relaxation of a slab in our DFT code (64 atoms): 22 s on 16 vCPUs (AMD EPYC).", "rev-vdW-DF2 single point on a slab in our DFT code, with a search for lower electronic states, 3 runs (64 to 69 atoms): 13 to 183 s each on 16 vCPUs (AMD EPYC).", "r²SCAN+rVV10 single point on a slab in our DFT code, with a search for lower electronic states, 2 runs (64 to 69 atoms): 79 to 132 s each on 16 vCPUs (AMD EPYC, Intel Xeon).", "optB88-vdW single point on a slab in our DFT code, with a search for lower electronic states, 2 runs (64 to 69 atoms): 22 to 49 s each on 16 vCPUs (AMD EPYC).", "RPBE single point on a slab in our DFT code, with a search for lower electronic states, 2 runs (64 to 69 atoms): 19 to 30 s each on 16 vCPUs (AMD EPYC).", "searches for saddles and their ends with a learned potential, and not DFT (69 atoms): 15 s on one shared H100.", "rev-vdW-DF2 relaxation of a held top in our DFT code, with the learned potential PET-MAD choosing the steps (69 atoms): 165 s on 16 vCPUs (Intel Xeon).", "rev-vdW-DF2 force constants of an adsorbate by finite differences in our DFT code (69 atoms): 332 s on 16 vCPUs (AMD EPYC)."]}